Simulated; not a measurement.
{"formula": "C7H14N2O4", "space_group": "P-1", "property": "point defect", "of": {"defect": "C vacancy", "site": ["C", "2i", 0.2569, 0.5164, 0.8401]}, "method": {"name": "r²SCAN+rVV10 supercell at one k-point, searched from several starting structures in PBEsol, corrected for its size, and set against HSE06's band edges", "program": "VASP 6.6.1, with our DFT code for the band edges and the permittivity, and pydefect 0.10.1 for the correction"}, "notes": ["Only the nearest neighbours are listed, so longer bonds may be left out.", "The remaining notes are on the crystal's structure and ground state.", "In a crystal of molecules, the gap in r²SCAN+rVV10 was typically 35 to 45% narrower than by G₀W₀ in our tests."], "caution": "Some of these results are doubtful; see the notes after them.", "values": {"stable_charges": null, "transition_levels": null, "formation_energy_with_fermi_level_at_valence_band_top_eV": null, "formation_energy_with_fermi_level_in_mid_gap_eV": null}, "structure": {"cell": {"a": 7.296, "b": 8.163, "c": 8.73, "alpha": 114.78, "beta": 105.09, "gamma": 94.34}, "sites": [["C", "2i", 0.0194, 0.2191, 0.3693], ["C", "2i", 0.0244, 0.7358, 0.3763], ["C", "2i", 0.168, 0.3558, 0.5041], ["C", "2i", 0.2569, 0.5164, 0.8401], ["C", "2i", 0.2785, 0.9764, 0.6462], ["C", "2i", 0.3651, 0.9516, 0.1885], ["C", "2i", 0.445, 0.9065, 0.7283], ["H", "2i", 0.0123, 0.8444, 0.7731], ["H", "2i", -0.0129, 0.1834, 0.9736], ["H", "2i", 0.0869, 0.7498, 0.2817], ["H", "2i", 0.1889, 0.1438, 0.0283], ["H", "2i", 0.2081, 0.6462, 0.8744], ["H", "2i", 0.2419, 0.4636, 0.9327], ["H", "2i", 0.2506, 0.0957, 0.7493], ["H", "2i", 0.2914, 0.4354, 0.5019], ["H", "2i", 0.2686, 0.4353, 0.2022], ["H", "2i", 0.3122, 0.014, 0.5493], ["H", "2i", 0.3724, 0.6403, 0.2871], ["H", "2i", 0.4067, 0.5362, 0.8415], ["H", "2i", 0.4152, 0.8735, 0.8296], ["H", "2i", 0.4642, 0.78, 0.6253], ["O", "2i", 0.1249, 0.2353, 0.0017], ["O", "2i", 0.2347, 0.958, 0.0638], ["O", "2i", 0.3452, 0.8377, 0.2471], ["O", "2i", 0.3681, 0.5323, 0.3082], ["N", "2i", 0.0981, 0.8359, 0.5528], ["N", "2i", 0.1375, 0.3806, 0.6609]], "relaxed_in": "r²SCAN+rVV10", "starting_structure": "a measured one from the Crystallography Open Database"}, "ground_state": {"method": "r²SCAN+rVV10", "program": "our DFT code", "energy_above_hull_meV_per_atom": 138, "magnetic_order": "none"}, "notes_on_the_results": {"notes": ["Charges from +2 to −2 were calculated, in a supercell of 108 atoms whose images lie 9.1 Å apart. There, at one mean-value k-point, away from Γ, VASP relaxed 18 defect structures with PBEsol, and then, with r²SCAN+rVV10, the best at each charge that the defect held. A relaxation stops, often at its first step in the second functional, once it is predicted to gain under 4 meV more in the first or 8 meV in the second, and that gain is counted. One that runs out of steps may have up to 50 meV left. The size correction (after Kumagai and Oba) uses a static permittivity of 3.4 to 4.1 by axis. Of three sites it is on the one that is lowest at a charge of 0, by 0.86 and 3.21 eV in PBEsol. Its other charges were started only there, and on another site its levels may differ. Of the seven sites that C has, only three were calculated.", "The band edges are HSE06's, by our DFT code, 6.0 eV apart. Aligned by the mean electrostatic potential, HSE06's valence-band top lies 0.71 eV below r²SCAN+rVV10's, and its conduction-band bottom 0.47 eV above r²SCAN+rVV10's, whose gap is 4.81 eV with the supercell's settings. Unless it is said below, a deep level stays put while those edges move, so its depth changes by that edge's shift.", "The defect's levels aren't settled, since at a charge of +2 and −2 the whole cell rearranged. Started from the same rearrangement, the perfect supercell gains nothing that matters in PBEsol, so the rearrangement is the defect's own, and reaches too far for this cell.", "The study goes on without counting those runs of the defect, so none of the numbers below is settled. That leaves no calculated state at a charge of +2, though one there may be stable. It may lie far lower, so any formation energy below may be far too high, and any charge beyond those that were calculated is a guess. As the Fermi level rises through the gap, the defect's charge goes from 0 to −2. (0/−2) lies 5.21 eV above the valence-band top and 0.78 eV below the conduction-band bottom. It takes more than one electron at once (negative U), and there the charge −1 lies 1.42 eV higher.", "At a charge of 0, one H atom nearby moves 1.1 Å, and then has 1 N at 1.03 Å, while 2 other H atoms move 0.8 to 1.0 Å, and 4 atoms have between them formed 1 H–H bond of 0.74 Å and 1 H–N bond of 1.03 Å. At a charge of −2, one H atom nearby moves 2.0 Å, and then has 1 C at 1.13 Å, while 2 other H atoms move 1.5 to 1.9 Å, and 4 atoms have between them formed 1 H–H bond of 0.74 Å and 1 C–H bond of 1.13 Å.", "Formation energy, not settled: 0.48 eV with the Fermi level in mid-gap (0.48 eV at the valence-band top and −1.08 eV at the conduction-band bottom), with a chemical potential, counted from the element at 0 K, of 0.00 eV for C, in equilibrium with elemental C, solid H₂O from the Materials Project, solid NH₃·H₂O and solid CH₄ from the Materials Project. By these energies the crystal can't form from H₂, N₂ and O₂ at 1000 K and 1 bar (−0.71 eV for H, −1.03 eV for N and −1.10 eV for O), so, of the growths that its competing phases allow, the one that needs the least of those gases is taken, whether or not it is the best. Where the energy is below zero, the defect would form until it had moved the Fermi level. These energies put the crystal 138 meV per atom above its competing phases of other formulas, so it is taken as level with them, which narrows the chemical potentials' range or fixes them.", "At a charge of +2 and −2 at least one starting structure didn't settle, or rearranged the whole cell, and is left out.", "These further numbers aren't settled. A state at a charge of +2 isn't counted, since the whole cell rearranged. If it is counted, then by r²SCAN+rVV10's own states, at +2, 0, −1 and −2, (+2/0) lies 1.21 eV above the valence-band top.", "The remaining notes are on the crystal's structure and ground state.", "Its volume ends 6% smaller than in the measured structure from which it began. The calculation leaves out thermal and zero-point expansion."], "on_the_method": {"known_error": "This sort of defect wasn't checked systematically, but donors' levels deeper than 0.1 eV were 0.4 eV from measured ones on average, and anion vacancies' 0.6 eV; formation energies were 0.5 eV off for Schottky and Frenkel pairs, nearly all in halides, and a like calculation of neutral oxygen vacancies was 0.8 eV off."}}, "run_times": {"this_property": ["Our DFT code, r²SCAN single point, 2 runs (54 atoms): 8 s (36 k-points) and 15 s (96 k-points) on 16 vCPUs (AMD EPYC).", "Our DFT code, r²SCAN single point with band energies, 3 runs (54 atoms): from 6 s (48 k-points, bands at 4 k-points) to 36 s (36 k-points, bands at 45 k-points) on 16 vCPUs, summing to 63 s.", "Our DFT code, HSE06 single point with band energies (54 atoms, 12 k-points, bands at 2 k-points): 1.9 min on 16 vCPUs (AMD EPYC).", "Our DFT code, r²SCAN DFPT Γ-point phonons, permittivity and Born charges with their ground state (54 atoms, 36 k-points, further k-points of its own for the field's response): 83 s on 16 vCPUs (AMD EPYC).", "pydefect, finite-size charge corrections, 19 runs: 2 to 4 s each on 4 vCPUs (AMD EPYC), summing to 56 s.", "Its runs, timed or not, include those on the perfect crystal, and any on an element, but not those behind its hull of competing phases."]}}